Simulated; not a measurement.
{"formula": "La2Rh2O7", "space_group": "Fd-3m", "property": "electric field gradients and quadrupole couplings", "method": {"name": "r²SCAN", "program": "dft", "known_error": "In our tests on 74 crystals, none a known magnet or with a U, 83 quadrupole couplings lay typically 10% from the measured ones, but small ones can be far off, and in four salts with nearly degenerate d orbitals Fe's Mössbauer splittings were mostly 1.6 to 3 times too large."}, "notes": ["The gradients are for atoms at rest. Vzz is the tensor's principal value of largest size. A coupling is the size of eQVzz/h, for the isotope's tabulated quadrupole moment Q (Stone, IAEA, INDC(NDS)-0833, 2021). A site's number counts its element's sites in the structure's order.", "The gradients are those of the magnetic state, whose order, uneven filling of the orbitals or slight distortion can give a site a gradient or an asymmetry that the structure's symmetry forbids. Where it makes a site's atoms differ, the largest is given. An NQR line leaves out the hyperfine field of that order, which would split it.", "The remaining notes are on the crystal's structure and ground state.", "Without a U, r²SCAN can turn an insulating oxide or halide with moments into a metal.", "r²SCAN can give a metal moments that are too large, or that the real one lacks, and can choose the wrong order."], "caution": "Some of these results are doubtful; see the notes after them.", "structure": {"origin_choice": 2, "cell": {"a": 10.461}, "sites": [["La", "16c", 0, 0, 0], ["Rh", "16d", 0.5, 0.5, 0.5], ["O", "8a", 0.125, 0.125, 0.125], ["O", "48f", 0.4222, 0.125, 0.125]], "relaxed_in": "r²SCAN", "starting_structure": "a calculated one from the Alexandria database"}, "values": {"sites": {"La": {"Vzz_1e21_V_per_m2": -20.0, "asymmetry": 0.0, "Vzz_axis": "along ⟨111⟩ (towards a neighbouring O)", "isotope": "139La", "quadrupole_coupling_size_MHz": 99.5, "highest_NQR_line_MHz": 21.3}, "Rh": {"Vzz_1e21_V_per_m2": -7.08, "asymmetry": 0.0}, "O1": {"Vzz_1e21_V_per_m2": 0.0}, "O2": {"Vzz_1e21_V_per_m2": 8.64, "asymmetry": 0.43, "isotope": "17O", "quadrupole_coupling_size_MHz": 5.35, "highest_NQR_line_MHz": 1.55}}}, "ground_state": {"method": "r²SCAN", "program": "dft", "energy_above_hull_meV_per_atom": 25, "magnetic_order": "ferromagnetic"}, "notes_on_the_results": {"notes": ["Among the atoms of La, Vzz lies along 4 different directions.", "At Rh and O2, a coarser mesh of k-points may change the gradient by up to a quarter, or by 0.04 × 10²¹ V/m² where it is small.", "The remaining notes are on the crystal's structure and ground state.", "The Rh ions lie on a symmetry axis and, by a rough count from the net moment, may have their d level partly filled, and no run started from a Jahn–Teller distortion that alternates from ion to ion. So r²SCAN could have missed a gap that needs such a distortion, or an order of the orbitals or charges.", "The ground state leaves out spin–orbit coupling, which is strong on Rh, and can change or remove the moments, and with them the order and any gap."]}, "run_times": {"this_property": ["r²SCAN single point with electric field gradients, 2 runs (22 atoms, spin-polarised): 19 s (7×7×7 k-mesh) and 26 s (9×9×9 k-mesh) on 16 vCPUs (AMD EPYC)."]}}